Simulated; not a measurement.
{"material": "amorphous Ge₇Se₆₂Te₃₁", "family": "infrared chalcogenide glasses", "design": {"base": "Se", "second": "Te", "second_percent": 31, "third": "Ge", "third_percent": 7, "fourth": null, "fourth_percent": 0}, "nominal_atomic_percent": {"Ge": 7.0, "Se": 62.0, "Te": 31.0}, "method": "One cell of this glass, which learned potentials quenched from the melt and DFT then relaxed. One cell's values scatter about the glass's. The melts were cooled under a load, which was chosen to bring six trial glasses near their measured densities. So fast a quench leaves more disorder than a real glass has, and the composition may really crystallise or unmix. VASP then calculated the cells in r²SCAN+rVV10 at one k-point, without spin. A cell counts as relaxed if no force is over 0.15 eV/Å. A learned potential proposes how the ions follow a strain or a field, and directions in which it slides are pinned. That can leave one cell's modulus a fifth too high. The moduli are Voigt's averages, an upper bound. Neighbours are counted within 0.4 Å of the sum of their covalent radii but not across four-membered rings, and their means are over the atoms. The mean bond length averages each kind of bond's median. The formation energy is from the elements' crystals and molecules, whose runs had their own cutoff and k-meshes, with no correction. The electrons' responses are plain r²SCAN's. The spectrum is of independent electrons on a finer mesh, with the empty bands raised by HSE06's shift. Tauc's line is fitted where α is 100,000 to 400,000 per cm. The index is at 1550 nm, from that spectrum alone. The index leaves out the defects' absorption, below the Tauc gap or under 0.25 eV in r²SCAN. A nearly gapless cell's index can be a fifth from the others'.", "check_against_measurements": {"summary": "Against measurements on chalcogenide films and glasses, this method's mean error, and its root-mean-square error in a change, were: density 3% low and 4% (32 cases, and 1 with no value); Young's modulus 14% low and 20% (32 cases); index 7% high and 11% (18 cases); dielectric constant κ 4% high and 24% (8 cases, and 2 with no value); Tauc gap 22% low and 29% (27 cases). Over amorphous materials of all sorts, they were 1% high and 2% for 50 bond lengths, and 1% high and 13% for 53 coordination numbers. Between like materials the Tauc gap did no better than predicting no change. There were too few cases to judge dielectric constant κ. No formation energy or thermal conductivity was compared.", "properties": {"density": {"bar": "met", "least_change_taken_as_resolved": "10%"}, "Young's modulus": {"bar": "missed, with an error in a change of 20%, against a bar of 13% and 44% for predicting no change", "least_change_taken_as_resolved": "22%"}, "refractive index": {"bar": "missed, with an error in a change of 11%, against a bar of 3.5% and 22% for predicting no change", "least_change_taken_as_resolved": "13%"}, "mean bond length": {"bar": "missed, with an error in a change of 2.7% among films, against a bar of 2% and 22% for predicting no change", "least_change_taken_as_resolved": "4%"}, "mean coordination number": {"bar": "missed, with an error in a change of 13% (15% among films), against a bar of 10% and 69% for predicting no change", "least_change_taken_as_resolved": "17%"}}, "failed": {"Tauc gap, between like materials": "an error in a change of 29%, against a bar of 9% and 24% for predicting no change"}}, "atoms_in_the_cell": {"Ge": 7, "Se": 62, "Te": 31}, "density_g_per_cm3": 4.802, "youngs_modulus_gpa": 16.69, "mean_coordination": 2.12, "mean_bond_length_angstrom": 2.506, "formation_energy_ev_per_atom": 0.038, "bulk_modulus_gpa": 13.997, "shear_modulus_gpa": 6.413, "failures": [], "structure_from_the_learned_potential": {"cubic_cell_side_angstrom": 14.716, "positions_angstrom": {"Ge": [[5.286, 13.663, 5.944], [3.318, 4.686, 12.412], [4.72, 1.634, 8.455], [12.934, 6.684, 10.112], [5.617, 2.32, 4.972], [1.12, 7.11, 10.973], [7.277, 5.258, 13.09]], "Se": [[2.425, 6.151, 1.736], [6.682, 3.577, 3.266], [1.895, 10.365, 1.355], [6.26, 2.095, 11.739], [3.343, 1.887, 4.375], [6.444, 12.467, 7.617], [9.74, 12.957, 4.286], [1.558, 14.464, 10.064], [4.309, 12.403, 4.214], [10.66, 12.565, 14.408], [4.855, 8.341, 0.005], [6.917, 0.357, 5.001], [2.928, 2.584, 9.709], [13.416, 7.532, 0.691], [2.643, 8.192, 7.95], [13.895, 8.354, 11.499], [11.056, 4.98, 6.041], [9.401, 14.655, 7.731], [0.221, 5.695, 9.27], [8.98, 8.348, 14.319], [11.621, 10.803, 12.86], [3.06, 8.293, 10.281], [9.928, 7.87, 10.175], [11.896, 1.201, 13.181], [2.221, 7.35, 5.132], [1.754, 14.159, 14.05], [3.194, 13.95, 1.264], [10.18, 4.928, 3.825], [3.778, 4.794, 10.074], [6.829, 13.619, 13.439], [3.521, 0.169, 7.002], [2.221, 5.033, 5.524], [12.385, 10.525, 6.835], [5.401, 10.64, 11.307], [5.675, 3.371, 7.131], [11.604, 7.697, 8.436], [9.339, 14.394, 1.534], [4.72, 0.961, 0.978], [11.449, 5.222, 11.234], [7.702, 3.941, 11.161], [5.103, 4.829, 14.0], [7.801, 7.532, 12.466], [2.224, 2.594, 12.848], [1.788, 6.37, 13.089], [10.271, 14.269, 12.849], [10.877, 1.55, 6.954], [7.293, 13.458, 1.092], [8.413, 4.64, 0.338], [13.462, 4.016, 13.566], [11.765, 7.868, 4.048], [10.029, 12.622, 6.637], [4.336, 7.477, 2.114], [0.05, 0.745, 4.618], [0.128, 10.849, 14.576], [6.449, 0.7, 9.907], [14.661, 4.528, 5.684], [7.652, 11.919, 3.881], [0.812, 9.732, 7.861], [12.049, 3.832, 0.719], [3.335, 12.994, 9.853], [13.733, 0.486, 11.867], [13.019, 11.873, 11.391]], "Te": [[3.566, 2.995, 2.066], [11.472, 13.034, 9.563], [13.146, 12.704, 5.502], [7.986, 7.858, 3.264], [8.561, 9.76, 9.084], [8.016, 10.312, 1.876], [0.356, 11.682, 3.84], [0.835, 3.194, 0.209], [4.783, 10.467, 7.749], [0.542, 7.415, 2.967], [14.57, 1.557, 7.106], [10.582, 6.114, 0.288], [7.039, 11.085, 13.217], [7.61, 6.504, 8.229], [14.65, 13.635, 8.092], [14.058, 2.521, 10.326], [9.654, 8.791, 5.23], [6.15, 9.159, 5.537], [14.275, 13.314, 0.219], [9.035, 4.208, 7.383], [9.104, 2.673, 3.548], [11.516, 3.253, 9.356], [9.094, 12.025, 10.552], [2.461, 11.252, 5.713], [12.849, 1.758, 3.32], [13.834, 4.422, 3.153], [5.57, 6.605, 6.347], [3.3, 11.818, 12.205], [4.308, 10.835, 0.4], [12.209, 9.331, 1.928], [13.91, 8.651, 6.049]]}}, "structure_relaxed_by_dft": {"cubic_cell_side_angstrom": 14.792, "positions_angstrom": {"Ge": [[5.385, 13.668, 6.295], [3.302, 4.716, 12.641], [4.854, 1.637, 8.727], [13.07, 6.68, 10.042], [5.514, 2.23, 5.316], [1.186, 7.121, 10.968], [7.27, 5.355, 13.216]], "Se": [[2.688, 6.097, 1.501], [6.382, 3.446, 3.463], [1.79, 10.297, 1.297], [6.342, 2.196, 11.906], [3.219, 1.663, 4.934], [6.5, 12.313, 7.876], [9.851, 13.07, 4.288], [1.494, 14.255, 10.367], [4.439, 12.574, 4.437], [10.347, 13.197, 14.377], [4.982, 8.587, 0.116], [7.033, 0.414, 5.59], [3.015, 2.466, 10.0], [13.617, 7.479, 0.489], [2.674, 8.042, 7.816], [14.005, 8.389, 11.416], [10.989, 5.12, 5.86], [9.7, 14.525, 7.859], [0.295, 5.656, 9.295], [8.815, 8.674, 13.957], [11.834, 10.969, 12.821], [3.085, 8.292, 10.156], [9.992, 7.744, 10.133], [11.887, 1.463, 13.118], [2.354, 7.263, 4.913], [1.664, 14.289, 14.272], [2.942, 14.12, 1.537], [10.011, 4.789, 3.659], [3.705, 4.725, 10.272], [6.728, 13.962, 13.28], [3.629, 0.009, 7.459], [2.252, 4.945, 5.399], [12.51, 10.409, 6.734], [5.43, 10.427, 11.851], [5.637, 3.441, 7.38], [11.665, 7.59, 8.373], [9.276, 14.653, 1.129], [4.345, 1.15, 1.412], [11.643, 5.147, 11.222], [7.817, 4.012, 11.337], [5.18, 4.617, 14.135], [7.637, 7.544, 12.292], [2.154, 2.705, 13.242], [1.909, 6.582, 13.159], [10.246, 14.677, 12.524], [10.941, 1.27, 6.766], [7.016, 13.972, 0.79], [8.438, 5.128, 0.455], [13.573, 4.111, 13.771], [11.793, 7.884, 3.801], [9.95, 12.46, 6.513], [4.586, 7.378, 2.083], [14.642, 0.706, 4.617], [0.147, 10.812, 14.454], [6.667, 0.778, 10.088], [14.758, 4.572, 5.698], [7.633, 12.245, 3.755], [0.819, 9.554, 7.647], [11.898, 4.082, 0.633], [3.447, 12.994, 10.182], [13.768, 0.531, 12.079], [13.295, 11.817, 11.332]], "Te": [[3.17, 3.062, 2.776], [11.91, 12.731, 9.302], [13.28, 12.717, 5.554], [8.007, 8.189, 2.906], [8.687, 9.697, 9.099], [7.924, 10.746, 1.718], [0.386, 11.69, 3.885], [0.772, 3.381, 0.538], [4.824, 10.324, 7.778], [0.746, 7.302, 2.728], [14.531, 1.362, 7.22], [10.676, 6.405, 0.088], [7.545, 11.467, 13.011], [7.645, 6.563, 8.068], [0.175, 13.539, 8.107], [14.289, 2.414, 10.352], [9.706, 8.9, 4.926], [6.166, 9.275, 5.434], [14.269, 13.254, 0.12], [9.134, 4.322, 7.357], [8.82, 2.596, 3.68], [11.814, 3.278, 9.435], [9.418, 11.965, 10.511], [2.511, 11.287, 5.743], [12.604, 1.919, 3.735], [13.769, 4.446, 3.247], [5.654, 6.682, 6.123], [3.567, 11.96, 12.619], [4.281, 10.92, 0.874], [12.643, 9.378, 1.798], [13.925, 8.515, 5.835]]}}, "run_times": ["melt and quench on a learned NEP in LAMMPS, and an anneal on PET-MAD-S 1.6, 6 runs (100 atoms): 1,064 to 1,256 s each on 4 vCPUs (AMD EPYC).", "r²SCAN+rVV10 relaxation in VASP, 6 runs (100 atoms): 911 to 3,732 s each on 16 vCPUs (AMD EPYC, Intel Xeon).", "r²SCAN response to a field in VASP, with no result, 2 runs: 103 to 152 s each on 16 vCPUs (AMD EPYC).", "r²SCAN+rVV10 elastic constants in VASP, 6 runs (100 atoms): 964 to 2,698 s each on 16 vCPUs (AMD EPYC, Intel Xeon).", "HSE06 levels in VASP, 4 runs (100 atoms): 192 to 301 s each on 16 vCPUs (AMD EPYC).", "r²SCAN optical spectrum in VASP, 4 runs (100 atoms): 664 to 1,017 s each on 16 vCPUs (AMD EPYC).", "r²SCAN response to a field in VASP, 2 runs (100 atoms): 2,172 to 2,259 s each on 16 vCPUs (AMD EPYC, Intel Xeon).", "r²SCAN+rVV10 force constants in VASP, 2 runs (100 atoms): 779 to 1,028 s each on 16 vCPUs (AMD EPYC)."]}